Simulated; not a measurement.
{"formula": "GeSi7", "space_group": "P-43m", "property": "point defect", "of": {"defect": "P on Ge's site"}, "method": {"name": "HSE06 supercell at one k-point, with the atoms held where r²SCAN left them after a search in PBEsol, and corrected for its size", "program": "VASP 6.6.1, with our DFT code for the band gap and the permittivities, and pydefect 0.10.1 for the correction", "known_error": "Twenty donors' levels were 0.13 eV from measured ones on average, but the eight deeper than 0.1 eV were 0.3 off and the worst 1.2."}, "notes": ["Charges from +1 to −1 were calculated, in a supercell of 48 atoms whose images lie 9.5 Å apart. There, at one mean-value k-point, away from Γ, VASP relaxed seven defect structures with PBEsol, and then, with r²SCAN, the best at each charge that the defect held. A relaxation stops, often at its first step in the second functional, once it is predicted to gain under 4 meV more in the first or 8 meV in the second, and that gain is counted. One that runs out of steps may have up to 50 meV left. The size correction (after Kumagai and Oba) uses a static permittivity of 12.0.", "Only the nearest neighbours are listed, so longer bonds may be left out.", "A shallow level's depth isn't the hybrid's own, since the model takes its mass and permittivity from the study in r²SCAN."], "caution": "Some of these results are doubtful; see the notes after them.", "values": {"host_band_gap_eV": 0.97, "stable_charges": [1, 0], "transition_levels": [{"charges": "+1/0", "above_valence_band_eV": 0.93, "below_conduction_band_eV": 0.03, "kind": "shallow donor"}]}, "structure": {"cell": {"a": 5.469}, "sites": [["Ge", "1a", 0, 0, 0], ["Si", "3c", 0, 0.5, 0.5], ["Si", "4e", 0.2525, 0.2525, 0.2525]], "relaxed_in": "r²SCAN", "starting_structure": "a calculated one from the Materials Project"}, "ground_state": {"method": "r²SCAN", "program": "our DFT code", "energy_above_hull_meV_per_atom": 4, "magnetic_order": "none"}, "notes_on_the_results": {"notes": ["VASP then ran HSE06 on two of the defect's structures and on the perfect cell, with the atoms held. Those are the states that were stable in r²SCAN or might become so, and the hybrid hasn't tested any other charge. The valence-band top is the perfect cell's highest level, moved by r²SCAN's step from its k-point to the true top, and the gap of 1.0 eV is HSE06's by our DFT code.", "As the Fermi level rises through the gap, the defect's charge goes from +1 to 0. (+1/0) is shallow: no deeper state of its electron was found, and a hydrogen-like model with a calculated band mass of 0.34 free-electron masses binds it by roughly 0.032 eV. No negative state was found to be stable in the gap.", "Counting from the valence-band top, the study from r²SCAN's energies, in the same gap, has (+1/0) shallow, about 0.032 eV from the conduction-band bottom by a hydrogen-like model.", "At a charge of +1, it has 4 Si at 2.34 Å, where Ge had 4 Si at 2.39 Å.", "In HSE06 some of the charge is in a band at a charge of 0, so that state is left out.", "At a charge of −1 the extra electrons spread widely from each of the search's usual starting structures that settled in PBEsol, whose conduction band lies too low. So three distorted starting structures were relaxed again at a k-point where that band lies 0.45 eV higher. None gave a settled structure with those electrons localised in the gap. A DX centre isn't ruled out.", "These further numbers aren't settled. A state at a charge of 0 isn't counted, since some of the charge is in a band. If it is counted, then by HSE06's own states, at +1 and 0, (+1/0) lies 0.02 eV below the conduction-band bottom. The energy of so spread an electron depends on the cell. At its one k-point, the perfect crystal's lowest empty level lies 0.36 eV above the conduction-band bottom, and the electron gains up to 0.13 eV by exchange with itself.", "The remaining notes are on the crystal's structure and ground state.", "At its size, the gap in r²SCAN is typically 20 to 40% too narrow, by our tests, and can be under half the real one."]}, "run_times": {"this_property": ["Our DFT code, r²SCAN single point (8 atoms, 54 k-points): 7 s on 4 vCPUs (Intel Xeon Platinum 8259CL).", "Our DFT code, HSE06 single point with band energies (8 atoms, 5×5×5 k-mesh, bands at 1 k-point): 12 s on 16 vCPUs (AMD EPYC).", "Our DFT code, r²SCAN single point with band energies (8 atoms, 108 k-points, bands at 4 k-points): 5 s on 4 vCPUs (AMD EPYC).", "Our DFT code, r²SCAN DFPT Γ-point phonons, permittivity and Born charges with their ground state (8 atoms, 256 k-points, further k-points of its own for the field's response): 77 s on 4 vCPUs (Intel Xeon 6975P-C).", "pydefect, finite-size charge corrections, 7 runs: 2 to 3 s each on 4 vCPUs (AMD EPYC), summing to 16 s.", "Its runs, timed or not, include those on the perfect crystal, and the semilocal search for the defect's structures."]}}